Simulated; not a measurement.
{"formula": "Sr2Zr3O8", "space_group": "C2/m", "property": "refractive index and optical absorption", "method": {"name": "r²SCAN by independent particles, moved to HSE06's gap, without excitons, local fields, phonons or spin–orbit coupling", "program": "dft", "known_error": "In our tests on 54 crystals with direct gaps over 1.2 eV, it missed the refractive index measured below the gap by 3% on average, while Abbe numbers were about a quarter too high, and absorption near the edge was often only half the measured."}, "notes": ["Coordinates of k are in the reciprocal axes of the conventional cell.", "The remaining notes are on the crystal's structure and ground state.", "The gap in r²SCAN is typically 20 to 30% too narrow, by our tests."], "values": {"refractive_index_at_long_wavelengths": 1.89, "electronic_permittivity": 3.56, "refractive_index_at_589_nm": 1.92, "refractive_index_at_589_nm_by_polarisation": {"nearly perpendicular to the bc plane": 1.86, "at 10° from c": 1.94, "along b": 1.95}, "birefringence_at_long_wavelengths": 0.087, "birefringence_at_589_nm": 0.093, "abbe_number": 41, "onset_of_direct_absorption_at_1_per_μm_eV": 5.84, "onset_above_band_gap_eV": 0.34, "onset_of_direct_absorption_at_10_per_μm_eV": 6.08, "direct_absorption_at_589_nm_per_μm": 0, "efficiency_of_an_ideal_solar_cell_0.5_μm_thick_by_direct_absorption_percent": 0.0}, "structure": {"cell": {"a": 11.857, "b": 6.581, "c": 5.492, "beta": 110.93}, "sites": [["Sr", "4i", 0.2801, 0, 0.842], ["Zr", "2a", 0, 0, 0], ["Zr", "4h", 0, 0.2631, 0.5], ["O", "4i", 0.0966, 0, 0.4079], ["O", "4i", 0.3972, 0, 0.5465], ["O", "8j", 0.1037, 0.2163, 0.8916]], "relaxed_in": "r²SCAN", "starting_structure": "a guess, made by putting other elements into a structure that a learned potential had relaxed, and scaling its cell"}, "ground_state": {"method": "r²SCAN", "program": "dft", "energy_above_hull_meV_per_atom": 62, "magnetic_order": "none"}, "notes_on_the_results": {"notes": ["Every transition is moved up by 1.07 eV, which makes the least direct gap 5.69 eV, as in HSE06. The band gap in HSE06 is 5.51 eV, and without phonons nothing is absorbed between the two.", "The transition across r²SCAN's least direct gap, at a point near k = (0.28, 0.01, −0.49), is weak: its Kane energy 2|p|²/m is 0.05 eV, as a mean over polarisations. The first transition at that point whose mean Kane energy is 1 eV or more lies 0.48 eV higher.", "Some polarisation reaches 1 per μm at 5.77 eV, and at 5.93 eV all of them do, a spread of 0.16 eV. The first polarisation lies along b and the last at 33° from a, 90° apart.", "Up to 13 eV, the mean ε₂, smoothed, has peaks of 4.9 at 8.2 eV and 5.1 at 11.6 eV.", "The onsets share the error of HSE06's gap. In our tests on crystals other than halides to which it gave 4 to 6 eV, HSE06 missed 14 measured band gaps by 0.4 eV on average, nearly always too narrow, and 28 edges of absorption by as much, either way."]}, "run_times": {"this_property": ["HSE06 single point with band energies (13 atoms, 30 k-points, bands at 6 k-points): 14 s on 16 vCPUs (AMD EPYC).", "r²SCAN single point with independent-particle optics, 2 runs (13 atoms, 105 k-points): 17 s (1 k-point for the optics, 52 empty bands) and 3.0 min (67 empty bands) on 4 vCPUs (AMD EPYC).", "Together these used 17 vCPU-minutes."]}}